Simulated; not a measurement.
{"title": "HCl breaking the Si–O back bond of (*O)₂(*SiCl)SiCl, on Si(100)-(2×1), with one Cl on each dimer atom", "sort": "cleavage of a back bond", "process": "chemical etching, by neutral molecules or atoms in a vacuum, with no ions, light or solvent", "equation": "(*O)₂(*SiCl)SiCl + HCl(g) → (*O)(*SiCl)SiCl₂ + *OH", "notation": "A star marks an atom that is bound to the rest of the solid, a dot a dangling bond, and (g) one molecule or atom in the gas.", "surface": "Si(100)-(2×1), with one Cl on each dimer atom. An O atom was put into each of two of the reacting atom's bonds to the solid.", "molecules": ["HCl, hydrogen chloride"], "series": [{"series": "A molecule breaks one of a surface atom's bonds (the proton's relay: none; the surface: Si(100)-(2×1), with one Cl on each dimer atom; the site: 1; the bond: to *O (a back bond); the atom's end groups: Cl; the atom's bonds to the solid: 3; the O atoms in its back bonds: 2)", "what_changes": "the etchant", "here": "HCl"}, {"series": "A molecule breaks one of a surface atom's bonds (the etchant: HCl; the proton's relay: none; the surface: Si(100)-(2×1), with one Cl on each dimer atom; the site: 1; the atom's end groups: Cl; the atom's bonds to the solid: 3; the O atoms in its back bonds: 2; the kind of bond: one to the solid)", "what_changes": "the bond", "here": "to *O (a back bond)"}, {"series": "A molecule breaks one of a surface atom's bonds (the etchant: HCl; the proton's relay: none; the surface: Si(100)-(2×1), with one Cl on each dimer atom; the site: 1; the bond: to *O (a back bond); the atom's end groups: Cl; the atom's bonds to the solid: 3)", "what_changes": "the O atoms in its back bonds", "here": "2"}, {"series": "A molecule breaks one of a surface atom's bonds (the etchant: HX; the proton's relay: none; the surface: Si(100)-(2×1), with one X on each dimer atom; the site: 1; the bond: to *O (a back bond); the atom's end groups: X; the atom's bonds to the solid: 3; the O atoms in its back bonds: 2)", "what_changes": "the halogen X", "here": "Cl"}], "method": {"slab": "The slab was cut from the bulk crystal, with 7 atomic layers and an H-capped back. The lowest 2 layers and their H are held. For this record DFT relaxed all but the 32 held atoms of the slab's 82 (Si₅₆H₁₆O₂Cl₈), in a periodic cell of 10.87 by 10.87 Å at 90° (1.18 nm²) that is 27.5 Å high. The cell's sides and the held atoms' places were set beforehand, with our DFT code, another plane-wave PAW code.", "dft": "Plane-wave PAW DFT in VASP 6.6.1, with a cutoff of 500 eV, a 2×2 mesh of k-points shifted from Γ by 0.5 and 0.5 of a step, Gaussian smearing of 0.01 eV and a dipole correction. Each gas is one molecule in a box, at the same cutoff. The PAW datasets are VASP's Cl_h, H_GW, O_GW_new and Si, whose projectors are applied in real space on slabs. Structures were converged on r²SCAN+rVV10's own forces, to 0.03 eV/Å unless a doubt says otherwise, by our optimiser, in which a learned potential only chooses the next point. Each energy is then a single point from a fresh start, with its total moment held at a whole number. Where a closed shell on a slab had orbitals that polarise easily, or a narrow gap, a start with opposed moments was tried too, and a triplet if that won, if the gap was narrow or, in r²SCAN+rVV10, if one atom had filled and empty levels close together. A molecule with a small gap was tried at other total moments. Other methods began from r²SCAN+rVV10's moments, and on a slab kept an open shell's total. The lowest state is given, and that search can miss a lower one. The values in HSE06-D3(BJ), rev-vdW-DF2 and RPBE are such single points on r²SCAN+rVV10's structures, and not those methods' own minima or saddles. RPBE has no dispersion term, so can put a state that dispersion binds, as it does a large adsorbed molecule, far too high. Short launches in RPBE start each run, seed its spins, and print the charges of r²SCAN+rVV10's orbitals, which they then hold still. Their energies and forces, of which VASP can warn, aren't used. HSE06's exact exchange is on VASP's coarser grid (PRECFOCK = Fast), which by an estimate puts about 1% of such cases off by 0.02 to 0.05 eV, or over 10% of a small value.", "search": "Paths were searched with the potential PET-MAD (PET-MAD-S 1.6, learned from r²SCAN without spin), with D3(BJ) added. From 2 choices of reacting atoms it relaxed 95 poses with the bonds half made, tried to climb from 1 of them to saddles, and drove the bonds from 10 other starts, and found 8 paths, repeats included. 4 of the lowest paths were then tried in DFT. The record gives one that runs downhill from the gas if there is one, and otherwise the lowest, preferring those without side reactions. Each saddle has a negative curvature in DFT, and was followed down on both sides. A lower path, or another reaction altogether, may exist. Any barrier between the gas and the path's start wasn't searched for in DFT. Beside those counts, a second search from 21 new starts, with another learned potential, offered DFT two further paths. The lowest product was also sought by a second search, from new starts.", "clusters": "A value “on a cluster” is the slab's in HSE06-D3(BJ), plus the named method's less HSE06-D3(BJ)'s on H8Cl2O2Si3, which is cut from each structure around the reacting atoms, with H on its 7 cut bonds. A gas is its own cluster. Those runs are PySCF's, all-electron and scalar-relativistic (X2C), with density fitting and no counterpoise correction. The functionals are in x2c-TZVPPall with added diffuse functions, and the VV10 and rVV10 terms are evaluated on densities that were converged without them. CCSD(T) is on restricted Hartree–Fock orbitals in x2c-TZVPPall, with a frozen core, and without the empty natural orbitals that MP2 and HSE06 hardly fill. MP2 adds those orbitals and the step to x2c-QZVPPall with diffuse functions, without extrapolating. Whatever the cluster leaves out, such as most of a molecule's binding by dispersion, stays the hybrid's. As a test of the cut, the change from r²SCAN+rVV10 to HSE06-D3(BJ) in the barrier differs by 0.01 eV between cluster and slab, or 1% of that value. In six steps of deposition, ωB97M-V's values on a cluster lay a mean 0.07 eV (6%) from its values on the whole slab in our DFT code, mostly binding more, and 0.19 eV (25%) for one adsorption.", "zero_point_terms": "They are harmonic, from the vibrations of 8 atoms at and around the reacting bonds, with all the others held. DFT's are from central differences of 0.03 Å, which soften the turning of an X–H, so that a free H₂'s or HF's reads up to about 200i cm⁻¹. "}, "known_errors": ["Where 17 saddles from the same search were set against experiments, mostly for small molecules on silicon and metals, r²SCAN+rVV10's energy from the gas was off by 0.38 eV on average (70% of their mean size), and too low in 16. Against seven measured activation energies of eliminations from silanes, halodisilanes and germanes in the gas, r²SCAN+rVV10 with zero-point terms was off by 0.18 eV on average (8%), and missed our mark on the changes between like reactions (0.28 eV off, or about 100% of their mean size). On those molecules ωB97M-V (7%) and CCSD(T) (5%) met our marks. The highest step of one atom's removal didn't predict the measured activation energies of eight whole etches of Si and SiO₂, and missed our mark. Three of those, all by halogens or their atoms, had a stage for which no path to a stable product was found, and the other five were off by 0.8 eV on average (about 80%). These checks, and any counts of repeated searches, are from calculations in our DFT code, another code. The quickest 26 of 28 steps that were searched afresh in both codes had the same sort of outcome, though in one a search found only a part of the path. Their r²SCAN+rVV10 barriers and other energies differed by a mean 0.018 eV (under 2%), and by at most 0.05 eV but for two reaction energies (0.13 and 0.28 eV), whose searches probably found different products. The other 2 weren't compared.", "In a random 44 steps with a whole barrier, a harder search from another seed moved that by a mean 0.04 eV (3%), and lowered no highest saddle by over 0.05 eV, but in two it found only a barrier 0.3 or 0.5 eV (5 or 48%) higher. Of eight with a partial or stray path, it lowered one by 1.05 eV (75% of those barriers' mean). Of 11 with no barrier, it gave a saddle in one. ", "Energies are electronic ones, extrapolated to no smearing, with no zero-point, thermal or entropy terms and no spin–orbit coupling. They hold for this slab and coverage, and the slab's size wasn't varied for this case."], "reacting_bonds": {"mechanism_searched": "The reacting Si atom gains Cl, and the O atom from which it parts gains H.", "site_and_mechanism": "directly", "bonds_to_form": ["Si49–Cl83", "O82–H84"], "bonds_to_break": ["Cl83–H84", "Si49–O82"]}, "outcome": "Two saddles were found on the path.", "values": [{"quantity": "barrier", "definition": "The energy of saddle 1 less that of the path's start. It's the path's largest rise from a minimum to a later saddle.", "eV": {"r²SCAN+rVV10": 1.49, "CCSD(T) on a cluster": 1.79, "HSE06-D3(BJ)": 1.54, "rev-vdW-DF2": 1.33, "RPBE": 1.93, "ωB97M-V on a cluster": 1.65}, "agreement": "The slab's 3 methods with dispersion span 0.21 eV, or 14% of r²SCAN+rVV10's value.", "zero_point_term_to_add_eV": {"r²SCAN+rVV10": -0.04}}, {"quantity": "saddle's energy from the gas", "definition": "The energy of saddle 1 less that of the reactants apart. It's negative where the saddle lies below the gas's level.", "eV": {"r²SCAN+rVV10": 1.32, "CCSD(T) on a cluster": 1.63, "HSE06-D3(BJ)": 1.37, "rev-vdW-DF2": 1.18, "RPBE": 1.98, "ωB97M-V on a cluster": 1.5}, "agreement": "The slab's 3 methods with dispersion agree on the sign, and span 0.19 eV, or 14% of r²SCAN+rVV10's value. RPBE, without dispersion, has the same sign as r²SCAN+rVV10.", "zero_point_term_to_add_eV": {"r²SCAN+rVV10": -0.03}}, {"quantity": "reverse barrier", "definition": "The energy of saddle 1 less that of the path's end. It's the largest such rise on the way back from the path's end.", "eV": {"r²SCAN+rVV10": 1.08, "CCSD(T) on a cluster": 1.17, "HSE06-D3(BJ)": 1.06, "rev-vdW-DF2": 1.02, "RPBE": 1.01, "ωB97M-V on a cluster": 1.14}, "agreement": "The slab's 3 methods with dispersion span 0.06 eV, or 6% of r²SCAN+rVV10's value.", "zero_point_term_to_add_eV": {"r²SCAN+rVV10": -0.15}}, {"quantity": "largest rise", "definition": "Each method's own largest rise from one state to a later one, between the reactants and the products, among the states that it calculated. In r²SCAN+rVV10 it's from the path's start to saddle 1.", "eV": {"r²SCAN+rVV10": 1.49, "CCSD(T) on a cluster": 1.79, "HSE06-D3(BJ)": 1.54, "rev-vdW-DF2": 1.33, "RPBE": 1.98, "ωB97M-V on a cluster": 1.65}, "agreement": "The slab's 3 methods with dispersion span 0.21 eV, or 14% of r²SCAN+rVV10's value.", "zero_point_term_to_add_eV": {"r²SCAN+rVV10": -0.04}}, {"quantity": "adsorption energy", "definition": "The energy of the path's start less that of the reactants apart. It's negative where the gas binds, before it reacts. Only places near the reacting sites were searched.", "eV": {"r²SCAN+rVV10": -0.17, "CCSD(T) on a cluster": -0.15, "HSE06-D3(BJ)": -0.17, "rev-vdW-DF2": -0.16, "RPBE": 0.06, "ωB97M-V on a cluster": -0.16}, "agreement": "The slab's 3 methods with dispersion agree on the sign, and span 0.01 eV, or 6% of r²SCAN+rVV10's value. RPBE, without dispersion, has the opposite sign to r²SCAN+rVV10.", "zero_point_term_to_add_eV": {"r²SCAN+rVV10": 0.01}}, {"quantity": "reaction energy", "definition": "The energy of the path's end less that of the reactants apart. It's negative where the step releases energy. The product is the minimum in which this path ends, and may not be the lowest.", "eV": {"r²SCAN+rVV10": 0.24, "CCSD(T) on a cluster": 0.46, "HSE06-D3(BJ)": 0.31, "rev-vdW-DF2": 0.15, "RPBE": 0.97, "ωB97M-V on a cluster": 0.36}, "agreement": "The slab's 3 methods with dispersion agree on the sign, and span 0.16 eV, or 67% of r²SCAN+rVV10's value. RPBE, without dispersion, has the same sign as r²SCAN+rVV10.", "zero_point_term_to_add_eV": {"r²SCAN+rVV10": 0.13}}], "rate_constants": {"about": "log₁₀ of rates in s⁻¹ over one saddle at one site, by harmonic transition-state theory. Each takes its method's energies, and r²SCAN+rVV10's quantum vibrations of the atoms that the zero-point terms cover, with those under 50 cm⁻¹ raised to that. The spread is that of the methods with dispersion. It isn't the whole error, since tunnelling, other paths, anharmonic motion and the other atoms' entropy are left out. None is given where a barrier is too low for the theory, or from a molecule that the method binds by under 3kT. They haven't been checked against measurements, and aren't rates of growth or etching.", "tables": [{"of": "From the gas over saddle 1. It's for a free site and an ideal gas at 1 Torr, and holds while adsorbed molecules mostly desorb again. None is given where they would mostly fill the site.", "rates": [{"celsius": 25, "log10_per_second": {"r²SCAN+rVV10": -19.2, "CCSD(T) on a cluster": -24.5, "HSE06-D3(BJ)": -20.1, "rev-vdW-DF2": -16.8, "RPBE": -30.4, "ωB97M-V on a cluster": -22.2}, "spread_in_decades": 7.7}, {"celsius": 250, "log10_per_second": {"r²SCAN+rVV10": -9.8, "CCSD(T) on a cluster": -12.9, "HSE06-D3(BJ)": -10.3, "rev-vdW-DF2": -8.5, "RPBE": -16.3, "ωB97M-V on a cluster": -11.6}, "spread_in_decades": 4.4}, {"celsius": 600, "log10_per_second": {"r²SCAN+rVV10": -4.7, "CCSD(T) on a cluster": -6.5, "HSE06-D3(BJ)": -5.0, "rev-vdW-DF2": -3.9, "RPBE": -8.6, "ωB97M-V on a cluster": -5.8}, "spread_in_decades": 2.6}]}, {"of": "From the path's start over saddle 1. The molecule can desorb instead, so this doesn't rank gases by how readily they react.", "rates": [{"celsius": 25, "log10_per_second": {"r²SCAN+rVV10": -13.6, "CCSD(T) on a cluster": -18.7, "HSE06-D3(BJ)": -14.5, "rev-vdW-DF2": -11.0, "RPBE": null, "ωB97M-V on a cluster": -16.5}, "spread_in_decades": 7.7}, {"celsius": 250, "log10_per_second": {"r²SCAN+rVV10": -3.4, "CCSD(T) on a cluster": -6.3, "HSE06-D3(BJ)": -3.9, "rev-vdW-DF2": -1.9, "RPBE": null, "ωB97M-V on a cluster": -5.0}, "spread_in_decades": 4.4}]}, {"of": "Backwards from the path's end over saddle 1.", "rates": [{"celsius": 25, "log10_per_second": {"r²SCAN+rVV10": -3.1, "CCSD(T) on a cluster": -4.6, "HSE06-D3(BJ)": -2.7, "rev-vdW-DF2": -2.1, "RPBE": -2.0, "ωB97M-V on a cluster": -4.1}, "spread_in_decades": 2.5}, {"celsius": 250, "log10_per_second": {"r²SCAN+rVV10": 3.8, "CCSD(T) on a cluster": 2.9, "HSE06-D3(BJ)": 4.0, "rev-vdW-DF2": 4.3, "RPBE": 4.4, "ωB97M-V on a cluster": 3.2}, "spread_in_decades": 1.4}, {"celsius": 600, "log10_per_second": {"r²SCAN+rVV10": 7.4, "CCSD(T) on a cluster": 6.9, "HSE06-D3(BJ)": 7.6, "rev-vdW-DF2": 7.8, "RPBE": 7.8, "ωB97M-V on a cluster": 7.1}, "spread_in_decades": 0.9}]}]}, "notes": ["A separate search over sites and conformers found no product of this equation alone that lies more than 0.05 eV below this path's."], "states": {"about": "All of these are r²SCAN+rVV10's, unless a key names another method. An atom's number is its place in the cell, and a bonded neighbour is any atom within about 1.3 times the sum of the covalent radii, which at a saddle can be a mere contact. Energies count from the surface before the step, with any arriving gas far away. An imaginary wavenumber is from DFT's curvature along a direction that the optimiser's model gave, so its size is roughly a lower limit. Stiff vibrations are the harmonic ones above 1300 cm⁻¹, of the atoms around the reacting bonds alone. A slab's gap and edges are those of the whole thin slab at its k-points, surface states and underside included, so they aren't the material's own. Those points omit Γ, so they can overstate even the slab's gap, and serve only to compare states. Where a molecule has no bound empty level, its LUMO is a state of its box. The dipole is the whole cell's, and is positive where its positive end is on top. Bader's charges are left out where their basins were doubtful, and on a slab with covalent bonds between like atoms, where their signs can mislead. Hirshfeld's are on another scale, and are usually several times smaller. ", "in_order": [{"state": "the surface before the step", "is": "a minimum", "lengths_Å": {"Si49–O82": 1.62}, "bonded_neighbours_Å": {"Si49": "O81 1.62, O82 1.62, Cl73 2.02, Si52 2.40", "O82": "Si49 1.62, Si41 1.64"}, "hirshfeld_charges_e": {"Si49": 0.37, "O82": -0.3}, "gap_eV": {"r²SCAN+rVV10": 1.59, "HSE06-D3(BJ)": 2.07}, "band_edges_from_the_vacuum_eV": {"r²SCAN+rVV10": {"highest_filled": -6.2, "lowest_empty": -4.61}, "HSE06-D3(BJ)": {"highest_filled": -6.54, "lowest_empty": -4.48}}, "dipole_e_Å": -0.68, "angles_deg": {"Si49–O82–Si41": 140}}, {"state": "the arriving gas", "is": "a molecule of HCl", "lengths_Å": {"Cl83–H84": 1.28}, "stiff_vibrations_per_cm": [2979], "bonded_neighbours_Å": {"Cl83": "H84 1.28", "H84": "Cl83 1.28"}, "hirshfeld_charges_e": {"Cl83": -0.11, "H84": 0.11}, "homo_lumo_gap_eV": {"r²SCAN+rVV10": 7.79, "HSE06-D3(BJ)": 8.3}}, {"state": "the path's start", "is": "a minimum", "energy_eV": -0.17, "lengths_Å": {"Si49–Cl83": 5.11, "O82–H84": 3.51, "Cl83–H84": 1.28, "Si49–O82": 1.62}, "stiff_vibrations_per_cm": [2934], "bonded_neighbours_Å": {"Si49": "O81 1.61, O82 1.62, Cl73 2.02, Si52 2.40", "O82": "Si49 1.62, Si41 1.65", "Cl83": "H84 1.28", "H84": "Cl83 1.28"}, "hirshfeld_charges_e": {"Si49": 0.37, "O82": -0.3, "Cl83": -0.12, "H84": 0.07}, "gap_eV": {"r²SCAN+rVV10": 1.59, "HSE06-D3(BJ)": 2.07}, "dipole_e_Å": -0.84}, {"state": "saddle 1", "is": "a saddle", "energy_eV": 1.32, "lengths_Å": {"Si49–Cl83": 2.51, "O82–H84": 1.29, "Cl83–H84": 1.48, "Si49–O82": 1.75}, "angles_deg": {"H84–Cl83–Si49": 61, "O82–Si49–Cl83": 71, "Cl83–H84–O82": 136, "Si49–O82–H84": 92}, "imaginary_wavenumber_per_cm": 745, "stiff_vibrations_per_cm": [1501], "bonded_neighbours_Å": {"Si49": "O81 1.63, O82 1.75, Cl73 2.10, Cl83 2.51, Si52 2.41", "O82": "Si41 1.71, Si49 1.75", "Cl83": "H84 1.48, Si49 2.51", "H84": "Cl83 1.48"}, "hirshfeld_charges_e": {"Si49": 0.36, "O82": -0.24, "Cl83": -0.08, "H84": 0.08}, "gap_eV": {"r²SCAN+rVV10": 1.65, "HSE06-D3(BJ)": 2.11}, "dipole_e_Å": -0.71}, {"state": "intermediate 1", "is": "a minimum", "energy_eV": 0.59, "lengths_Å": {"Si49–Cl83": 2.09, "O82–H84": 0.98, "Cl83–H84": 2.3, "Si49–O82": 1.96}}, {"state": "saddle 2", "is": "a saddle", "energy_eV": 0.61, "lengths_Å": {"Si49–Cl83": 2.07, "O82–H84": 0.98, "Cl83–H84": 2.31, "Si49–O82": 2.22}, "angles_deg": {"H84–Cl83–Si49": 73, "O82–Si49–Cl83": 80, "Cl83–H84–O82": 107, "Si49–O82–H84": 101}, "stiff_vibrations_per_cm": [3534], "bonded_neighbours_Å": {"Si49": "O81 1.63, O82 2.22, Cl83 2.07, Cl73 2.11, Si52 2.40", "O82": "H84 0.98, Si41 1.69, Si49 2.22", "Cl83": "Si49 2.07", "H84": "O82 0.98"}, "hirshfeld_charges_e": {"Si49": 0.32, "O82": -0.24, "Cl83": -0.08, "H84": 0.11}, "gap_eV": {"r²SCAN+rVV10": 1.59, "HSE06-D3(BJ)": 2.07}, "dipole_e_Å": -0.7}, {"state": "the path's end", "is": "a minimum", "energy_eV": 0.24, "lengths_Å": {"Si49–Cl83": 2.06, "O82–H84": 0.97, "Cl83–H84": 2.26, "Si49–O82": 3.4}, "stiff_vibrations_per_cm": [3706], "bonded_neighbours_Å": {"Si49": "O81 1.62, Cl73 2.03, Cl83 2.06, Si52 2.33", "O82": "H84 0.97, Si41 1.65", "Cl83": "Si49 2.06", "H84": "O82 0.97"}, "hirshfeld_charges_e": {"Si49": 0.31, "O82": -0.27, "Cl83": -0.04, "H84": 0.11}, "gap_eV": {"r²SCAN+rVV10": 1.66, "HSE06-D3(BJ)": 2.11}, "dipole_e_Å": -0.55}]}, "structures": {"about": "Positions in Å of the reacting groups and the atoms that hold them, with the vacuum along +z. The minima and saddles are r²SCAN+rVV10's. The slab is periodic in its plane, so two bonded atoms may be printed a cell apart.", "the path's start": "Si41 4.30 6.92 13.73; Si49 3.42 4.73 15.68; Si52 5.05 3.10 15.04; Cl73 3.31 4.81 17.70; O81 1.95 4.47 15.06; O82 3.72 6.22 15.11; Cl83 2.91 8.21 19.39; H84 3.19 7.69 18.25", "saddle 1": "Si41 4.35 6.90 13.80; Si49 3.38 4.61 15.80; Si52 5.11 3.13 15.03; Cl73 2.81 3.19 17.23; O81 2.09 4.78 14.81; O82 4.01 6.16 15.30; Cl83 3.01 6.25 17.66; H84 3.65 6.71 16.41", "saddle 2": "Si41 4.31 6.94 13.67; Si49 3.32 4.32 16.10; Si52 5.13 3.11 15.09; Cl73 2.81 2.62 17.24; O81 2.02 4.53 15.14; O82 3.69 6.27 15.09; Cl83 3.50 5.57 17.74; H84 3.80 6.86 15.85", "the path's end": "Si41 4.06 7.05 13.75; Si49 3.58 3.90 16.19; Si52 5.26 2.80 15.02; Cl73 2.95 2.73 17.73; O81 2.38 4.30 15.17; O82 2.73 6.82 14.70; Cl83 4.22 5.61 17.14; H84 2.82 6.49 15.60"}, "run_times": ["relaxations with the learned potential PET-MAD and D3(BJ) (82 atoms): 121 s on 8 vCPUs (AMD EPYC).", "search for the lowest product with the learned potential PET-MAD and D3(BJ) (84 atoms): 317 s on 16 vCPUs (AMD EPYC).", "search for the step's paths with the learned potential PET-MAD and D3(BJ) (84 atoms): 1,278 s on 16 vCPUs (AMD EPYC).", "starts for a second search with the learned potential PET-MAD and D3(BJ) (84 atoms): 199 s on 8 vCPUs (AMD EPYC).", "searches for saddles and their ends with a learned potential, and not DFT (84 atoms): 38 s on one shared H100.", "single points on a second search's paths with the learned potential PET-MAD and D3(BJ) (84 atoms): 44 s on 4 vCPUs (AMD EPYC).", "first guesses at the step's saddles with the learned potential PET-MAD and D3(BJ) (84 atoms): 210 s on 16 vCPUs (AMD EPYC).", "relaxations with a learned potential, and not DFT (84 atoms): 25 s on one shared H100.", "checks of the proposed structures with the learned potential PET-MAD and D3(BJ) (84 atoms): 20 s on 8 vCPUs (Intel Xeon).", "single points of a molecule or a capped cluster in HSE06-D3(BJ), ωB97M-V, r²SCAN+rVV10, in a triple-zeta basis, in PySCF, 6 runs (2 to 15 atoms): 6 to 151 s each on 8 vCPUs (AMD EPYC).", "CCSD(T) of a molecule or a capped cluster in a triple-zeta basis, with MP2 in a quadruple-zeta one, in PySCF, 2 runs (2 to 13 atoms): 8 to 181 s each on 8 vCPUs (AMD EPYC).", "CCSD(T) of a molecule or a capped cluster in a triple-zeta basis, with MP2 in a quadruple-zeta one, in PySCF, 4 runs (15 atoms): 301 to 339 s each on 16 vCPUs (AMD EPYC)."]}